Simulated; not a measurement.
{"formula": "CrPt9Sn2", "space_group": "P4/mmm", "property": "magnetocrystalline anisotropy and orbital moments", "method": {"name": "r²SCAN with spin–orbit coupling, in the projected form, by second variation, summed by tetrahedra", "program": "dft", "known_error": "On 20 ferromagnetic metals in our tests, given their measured structures and orders, it had the measured easy direction for 16 and the anisotropy constant within a factor of two for 10, but another order can reverse its sign. r²SCAN has no unique form for spins that can tilt. On 60 random magnets with small cells, in the DFT code but with smearing, older PAW data and coarser k-meshes, the spin–orbit part in its multicollinear form, which we trust less, differed from the projected form's by a median of 21%, and had the other sign for 6. In the projected form, second variation came within 10% of self-consistent runs for 56 of the 58 of those that had both."}, "notes": ["The anisotropy field is 2K/M, the magnetic hardness is √(K/μ₀M²), and the bound on the energy product is for a coercivity as large as that field.", "With so heavy an element, second variation can be a third off a self-consistent result.", "The anisotropy is for 0 K, and includes the dipolar energy. We haven't tested the orbital moments against measurements.", "The remaining notes are on the crystal's structure and ground state.", "r²SCAN puts the magnetic metals Cr, Fe and Co too low in energy beside many of their compounds, so one that has been made can seem unstable, most of all where that element is among its competing phases.", "r²SCAN can give a metal moments that are too large, or that the real one lacks, and can choose the wrong order."], "structure": {"cell": {"a": 3.98, "c": 11.984}, "sites": [["Cr", "1a", 0, 0, 0], ["Pt", "1c", 0.5, 0.5, 0], ["Pt", "2e", 0, 0.5, 0.5], ["Pt", "2h", 0.5, 0.5, 0.3309], ["Pt", "4i", 0, 0.5, 0.1594], ["Sn", "2g", 0, 0, 0.3277]], "relaxed_in": "r²SCAN", "starting_structure": "a calculated one from the Alexandria database"}, "values": {"anisotropy_constant_MJ_per_m3": 3.65, "anisotropy_energy_meV_per_magnetic_atom": 4.3, "easy_axis": "c", "direction_is_clear_of_the_k_point_error": true, "anisotropy_field_T": 45, "magnetic_hardness_parameter": 10.59, "bound_on_the_energy_product_kJ_per_m3": 8, "spin_magnetisation_T": 0.2, "orbital_moments_μB": {"spins along c": {"Cr": 0.138}, "spins along [110]": {"Cr": 0.128}}}, "ground_state": {"method": "r²SCAN", "program": "dft", "energy_above_hull_meV_per_atom": 22, "magnetic_order": "ferromagnetic"}, "notes_on_the_results": {"notes": ["Spin–orbit coupling is added to the collinear state by second variation. In r²SCAN the spin moments within atomic spheres are Cr 3.20 μB.", "The easy axis is c. Spins at right angles to it, along [110], cost 4.33 meV per magnetic atom more, so K = 3.65 MJ/m³, to within about 0.31 from the k-points and how they are summed.", "In meV per magnetic atom, the energy along [110] less that along c is made of +3.63 from spin–orbit coupling in second variation with smearing, +0.74 from removing the smearing and −0.04 from the dipolar fields between the atoms (without a sample's shape). Half the change in each element's spin–orbit energy is Cr −0.15, Pt +2.00, Sn +0.24. That splits what two elements cause together equally between them, and would add up to the first part if second order were exact. Here the shares add up to +2.09, which is far from it, so they are at best a rough guide to which element causes the anisotropy.", "Orbital moments are means over a site's atoms, projected on orthogonalised (Löwdin) atomic orbitals, in second variation, and positive where parallel to the atom's spin.", "The dipolar part is summed over the spin density of the run without spin–orbit coupling. It leaves out each atom's field on itself, taking an atom to be all the points that lie nearest to it.", "In its projected form, r²SCAN sees the spin density only along the direction that is being tested, so a tilt of the spins away from that direction has no exchange field.", "By the DFT code's own check, the state without spin–orbit coupling may be unstable. No lower one was sought, and it could have another anisotropy.", "The finest k-mesh has 5,400 points. The directions' energies are summed on it by tetrahedra, which have no smearing but converge more slowly with the k-mesh. The density, the spin and orbital moments and the elements' shares have a Gaussian smearing of 0.1 eV. The PAW data and the cutoff, of 627 eV, are the defaults of the DFT code."]}, "run_times": {"this_property": ["r²SCAN single point (12 atoms, 200 k-points, spin-polarised): 42 s on 4 vCPUs (Intel Xeon).", "NumPy and SciPy, dipolar sum over the spin density: 10 s on 4 vCPUs (Intel Xeon).", "r²SCAN single point with force-theorem magnetic anisotropy, continued from the converged state, 2 runs (12 atoms, 200 k-points, spin-polarised): 6.0 min (1,600-point k-mesh for the non-self-consistent bands) and 12 min (5,400-point k-mesh for the non-self-consistent bands) on 4 vCPUs (Intel Xeon).", "Together these used 75 vCPU-minutes."]}}